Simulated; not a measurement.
{"formula": "MgCd2Te3", "space_group": "Cc", "property": "point defect", "of": {"defect": "Li on Cd's site", "site": ["Cd", "4a", 0.0013, 0.4166, 0.0012]}, "method": {"name": "HSE06 supercell at one k-point, with the atoms held where r²SCAN+rVV10 left them after a search in PBEsol, and corrected for its size", "program": "VASP 6.6.1, with our DFT code for the band gap and the permittivities, and pydefect 0.10.1 for the correction", "known_error": "Only two deep acceptors' levels were checked, which were 0.06 and 0.13 eV deeper than measured."}, "notes": ["Charges from +1 to −1 were calculated, in a supercell of 48 atoms whose images lie 12.1 Å apart. There, at one mean-value k-point, away from Γ, VASP relaxed eleven defect structures with PBEsol, and then, with r²SCAN+rVV10, the best at each charge that the defect held. A relaxation stops, often at its first step in the second functional, once it is predicted to gain under 4 meV more in the first or 8 meV in the second, and that gain is counted. One that runs out of steps may have up to 50 meV left. The size correction (after Kumagai and Oba) uses a static permittivity of 9.1 to 9.2 by axis. Of two sites it is on the one that is lowest at a charge of −1, by 0.00 eV in PBEsol. Its other charges were started only there, and on another site its levels may differ.", "This Li has no valence electron left to give once the defect's charge is −1, so at +1 the further holes are on the host's atoms. Only the nearest neighbours are listed, so longer bonds may be left out.", "The remaining notes are on the crystal's structure and ground state.", "The gap in r²SCAN+rVV10 is typically 20 to 30% too narrow, by our tests.", "With spin–orbit coupling a gap in r²SCAN+rVV10 is usually too narrow, so it needn't be nearer the real one than the gap without."], "caution": "Some of these results are doubtful; see the notes after them.", "values": {"host_band_gap_eV": 2.15, "stable_charges": [1, -1], "further_charges_may_be_stable": true, "transition_levels": [{"charges": "+1/-1", "above_valence_band_eV": 0.15, "below_conduction_band_eV": 2.0}]}, "structure": {"cell": {"a": 7.946, "b": 13.766, "c": 7.953, "beta": 109.47}, "sites": [["Mg", "4a", 0, 0.0829, 0], ["Cd", "4a", 0.0007, 0.2493, 0.5018], ["Cd", "4a", 0.0013, 0.4166, 0.0012], ["Te", "4a", 0.3715, 0.0836, 0.1244], ["Te", "4a", 0.3776, 0.2522, 0.6251], ["Te", "4a", 0.3784, 0.4189, 0.1291]], "relaxed_in": "r²SCAN+rVV10", "starting_structure": "a calculated one from the Alexandria database"}, "ground_state": {"method": "r²SCAN+rVV10", "program": "our DFT code", "energy_above_hull_meV_per_atom": 2, "magnetic_order": "none"}, "notes_on_the_results": {"notes": ["VASP then ran HSE06 on three of the defect's structures and on the perfect cell, with the atoms held. Those are the states that were stable in r²SCAN or might become so, and the hybrid hasn't tested any other charge. The valence-band top is the perfect cell's highest level, moved by r²SCAN's step from its k-point to the true top, and the gap of 2.1 eV is HSE06's by our DFT code. These values leave out spin–orbit coupling, which narrows the ground state's gap by 0.26 eV.", "As the Fermi level rises through the gap, the defect's charge goes from +1 to −1. (+1/−1) lies 0.15 eV above the valence-band top and 2.00 eV below the conduction-band bottom. It takes more than one electron at once, but there the charge 0 lies 0.05 eV higher by a hydrogen-like estimate, so near that a negative U isn't shown.", "Counting from the valence-band top, the study from r²SCAN+rVV10's energies, in the same gap, has (0/−1) shallow, about 0.095 eV from the valence-band top by a hydrogen-like model.", "At a charge of −1, it has 4 Te at 2.74 Å, where Cd had 4 Te at 2.83 Å. At a charge of +1, it has 4 Te at 2.62 to 2.80 Å, where Cd had 4 Te at 2.83 Å, and lies 0.6 Å off the site, and 2 Te atoms have moved 0.8 to 1.0 Å off their sites, and two Te have formed a bond of 2.84 Å.", "In HSE06 some of the charge is in a band at a charge of 0, so that state is left out.", "These further numbers aren't settled. A state at a charge of 0 isn't counted, since some of the charge is in a band. If it is counted, then by HSE06's own states, at +1, 0 and −1, (+1/0) lies 0.08 eV above the valence-band top, and (0/−1) lies 0.21 eV above the valence-band top. The energy of so spread a hole depends on the cell. At its one k-point, the perfect crystal's highest filled level lies 0.07 eV below the valence-band top, and the hole gains up to 0.08 eV by exchange with itself.", "A charge of 0 came out stable in r²SCAN, and here its energy is only an estimate, so the level that skips it may be false."]}, "run_times": {"this_property": ["Our DFT code, r²SCAN single point, 2 runs (12 atoms): 16 s (3×3×3 k-mesh) and 43 s (96 k-points) on 4 vCPUs (Intel Xeon 6975P-C).", "Our DFT code, r²SCAN single point with band energies, 3 runs (12 atoms): from 18 s (3×3×3 k-mesh, bands at 5 k-points) to 40 s (3×3×3 k-mesh, bands at 80 k-points) on 4 vCPUs, summing to 88 s.", "Our DFT code, HSE06 single point (12 atoms, 3×3×3 k-mesh): 2.4 min on 16 vCPUs (AMD EPYC).", "Our DFT code, r²SCAN DFPT Γ-point phonons, permittivity and Born charges with their ground state (12 atoms, 36 k-points, 180-point k-mesh for the density and further k-points of its own for the field's response): 11 s on one H100 GPU.", "pydefect, finite-size charge corrections, 12 runs: 2 to 4 s each on 4 vCPUs (AMD EPYC), summing to 34 s.", "Its runs, timed or not, include those on the perfect crystal, and the semilocal search for the defect's structures."]}}